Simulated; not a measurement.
{"formula": "Y2Pd4GeSi3", "space_group": "P-4m2", "property": "relaxed structure and formation energy", "method": {"name": "r²SCAN", "program": "dft", "known_error": "On alloys and other crystals with few anions or none in our tests, it missed measured formation enthalpies by 0.05 eV per atom and volumes by 1.5% on average. Its competing phases and elements may have used any of our builds. Put on one zero, their energies agreed within 0.13 meV per atom in nine of ten, but about one magnetic run in fifty ended in another state."}, "notes": ["A learned potential took the relaxation's first steps, and DFT finished it. No distortion of lower symmetry was looked for, except any that an order of spins or orbitals brings, so the crystal may be unstable against one.", "The hull is built from a list of measured and predicted phases of these elements, in the same method. Most of those were relaxed by a learned potential and then loosely by DFT, which in a few left the potential's cell as it was.", "In our tests the cohesive energies of 22 transition metals missed by 0.4 eV per atom on average, and a compound carries its elements' errors in proportion.", "The states at the Fermi level are averaged over about 0.1 eV.", "A label such as Pd1 counts that element's sites, in the structure's order.", "Our list of phases has no other structure of this formula, so none was compared."], "structure": {"cell": {"a": 4.169, "c": 10.015}, "sites": [["Y", "2g", 0, 0.5, 0.2497], ["Pd", "1a", 0, 0, 0], ["Pd", "1b", 0.5, 0.5, 0], ["Pd", "2g", 0, 0.5, 0.6325], ["Ge", "1c", 0.5, 0.5, 0.5], ["Si", "1d", 0, 0, 0.5], ["Si", "2g", 0, 0.5, 0.8696]], "relaxed_in": "r²SCAN", "before_relaxation": {"source": "a calculated one from the Alexandria database", "space_group": "P-4m2", "cell": {"a": 4.206, "c": 10.038}, "sites": [["Y", "2g", 0, 0.5, 0.2492], ["Pd", "1a", 0, 0, 0], ["Pd", "1b", 0.5, 0.5, 0], ["Pd", "2g", 0, 0.5, 0.6342], ["Ge", "1c", 0.5, 0.5, 0.5], ["Si", "1d", 0, 0, 0.5], ["Si", "2g", 0, 0.5, 0.8715]]}}, "values": {"formation_energy_eV_per_atom": -0.885, "energy_above_hull_meV_per_atom": 59, "cohesive_energy_eV_per_atom": 5.14, "band_gap_eV": 0.0, "states_at_fermi_level_per_eV_per_atom": 0.44, "unenhanced_sommerfeld_coefficient_mJ_per_K2_per_mol_of_atoms": 1.04, "density_g_per_cm3": 7.25, "volume_Å3_per_atom": 17.41, "magnetic_order": "none", "dimensions_of_bonding": 3, "is_polar": false, "nearest_neighbours_Å": {"Pd–Si": 2.38, "Pd–Ge": 2.47, "Y–Pd": 3.18}, "neighbours": {"Y": "8 Pd (4 at 3.18 and 4 at 3.26 Å), 6 Si (4 at 3.18 and 2 at 3.26 Å) and 2 Ge at 3.26 Å [1 more Si at 3.81 Å]", "Pd1 and Pd2": "4 Si at 2.46 Å, 4 Pd at 2.95 Å and 4 Y at 3.26 Å", "Pd3": "3 Si (1 at 2.38 and 2 at 2.47 Å), 2 Ge at 2.47 Å and 4 Y at 3.18 Å", "Ge": "4 Pd at 2.47 Å, 4 Si at 2.95 Å and 4 Y at 3.26 Å", "Si1": "4 Pd at 2.47 Å, 4 Ge at 2.95 Å and 4 Y at 3.26 Å [distorted cuboctahedron]", "Si2": "5 Pd (1 at 2.38 and 4 at 2.46 Å) and 4 Y at 3.18 Å [1 more Y at 3.81 Å]"}, "shortest_distances_of_other_pairs_Å": {"Si–Si": 3.94}, "lowest_mixture_of_other_formulas": [{"formula": "YPd2Si2", "space_group": "I4/mmm", "share_of_atoms": 0.5, "formation_energy_eV_per_atom": -0.976, "structure_is_from": "the Materials Project"}, {"formula": "YPd2GeSi", "space_group": "I4mm", "share_of_atoms": 0.5, "formation_energy_eV_per_atom": -0.911, "structure_is_by_analogy": true}], "energy_above_that_mixture_meV_per_atom": 59}, "notes_on_the_results": {"notes": ["The formation energy is relative to hcp Y (ferromagnetic in r²SCAN, unlike the real metal; the moments lower that metal by about 40 meV per Y atom), fcc Pd (ferromagnetic in r²SCAN, unlike the real metal; the moments lower that metal by about 10 meV per Pd atom), diamond Ge and diamond Si.", "No lower state came from starting with parallel or opposed spins."]}, "run_times": {"relaxation_and_ground_state": ["The learned potential PET-MAD, first guess at the structure, which DFT may not use (10 atoms): 10 s on 4 vCPUs (Intel Xeon).", "r²SCAN single point, 10 runs: from 9 s (10 atoms, 196 k-points, light settings) to 35 s (20 atoms, 98 k-points, spin-polarised, light settings) on 4 vCPUs (AMD EPYC), summing to 3.0 min.", "r²SCAN single point, 2 runs (20 atoms, spin-polarised, light settings): 23 s (108 k-points) and 32 s (128 k-points) on 16 vCPUs (AMD EPYC).", "r²SCAN relaxation, 2 runs (10 atoms, 5 steps): 11 s (256 k-points) and 13 s (486 k-points) on 16 vCPUs (AMD EPYC).", "r²SCAN single point with band energies (10 atoms, 256 k-points, bands at 126 k-points): 11 s on 16 vCPUs (AMD EPYC).", "Together these used 37 vCPU-minutes."]}}